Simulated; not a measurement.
{"formula": "Ag2HgI4", "space_group": "P-42m", "property": "point defect", "of": {"defect": "interstitial Hg"}, "method": {"name": "r²SCAN+rVV10 supercell at one k-point, searched from several starting structures in PBEsol, corrected for its size, and set against HSE06's band edges", "program": "VASP 6.6.1, with our DFT code for the band edges and the permittivity, and pydefect 0.10.1 for the correction"}, "notes": ["Charges from +2 to 0 were calculated, in a supercell of 56 atoms whose images lie 12.7 Å apart. There, at one mean-value k-point, away from Γ, VASP relaxed seven defect structures with PBEsol, and then, with r²SCAN+rVV10, the best at each charge that the defect held. A relaxation stops, often at its first step in the second functional, once it is predicted to gain under 4 meV more in the first or 8 meV in the second, and that gain is counted. One that runs out of steps may have up to 50 meV left. The size correction (after Kumagai and Oba) uses a static permittivity of 8.7 to 9.2 by axis.", "By these energies the crystal can't form from I₂ at 1000 K and 1 bar (−1.06 eV for I), so, of the growths that its competing phases allow, the one that needs the least of that gas is taken, whether or not it is the best. These energies put the crystal 9 meV per atom above its competing phases of other formulas, which is within the functional's error, so it is taken as level with them, which narrows the chemical potentials' range or fixes them. From its element at 0 K, whatever else that would form, it costs 0.18 eV less.", "Each charge's spin was chosen at a k-point that splits degenerate levels, and in PBEsol unless another came close there, so a higher one may be the true one. Only its likeliest places were calculated, so a lower one may have been missed. Only the nearest neighbours are listed, so longer bonds may be left out.", "The remaining notes are on the crystal's structure and ground state.", "r²SCAN+rVV10 puts Cu's and Ag's filled d levels too high, so such a compound's gap is typically 1 to 2 eV too narrow, and can close.", "With spin–orbit coupling a gap in r²SCAN+rVV10 is usually too narrow, so it needn't be nearer the real one than the gap without."], "caution": "Some of these results are doubtful; see the notes after them.", "values": {"host_band_gap_eV": 2.03, "stable_charges": [2, 0], "further_charges_may_be_stable": true, "transition_levels": [{"charges": "+2/0", "above_valence_band_eV": 0.96, "below_conduction_band_eV": 1.06}], "formation_energy_with_fermi_level_at_valence_band_top_eV": {"+2": -0.87, "+1": 0.11, "0": 1.06}, "formation_energy_with_fermi_level_in_mid_gap_eV": 1.06, "growth_for_these_energies": {"chemical_potentials_from_elements_at_0_K_eV": {"Hg": -0.18}, "in_equilibrium_with": ["the phases into which the crystal would decompose, in its place", "solid HgI₂ from the Materials Project", "solid HgI from the Materials Project"]}, "capture_of_a_carrier": {"charge_before": 2, "captures": "electron", "zero_phonon_line_eV": 1.05, "relaxation_energy_eV": 0.64, "mean_phonon_energy_meV": null, "huang_rhys_factor": null, "classical_barrier_to_nonradiative_capture_eV": null, "emission_peak_if_radiative_eV": null, "emission_width_at_300_K_eV": null}}, "structure": {"cell": {"a": 6.369, "c": 6.322}, "sites": [["Ag", "2e", 0.5, 0, 0], ["Hg", "1b", 0.5, 0.5, 0.5], ["I", "4n", 0.2319, 0.2319, 0.2668]], "relaxed_in": "r²SCAN+rVV10", "starting_structure": "a calculated one from the Materials Project"}, "ground_state": {"method": "r²SCAN+rVV10", "program": "our DFT code", "energy_above_hull_meV_per_atom": 9, "magnetic_order": "none"}, "notes_on_the_results": {"notes": ["Aligned by the mean electrostatic potential, HSE06's valence-band top lies 0.41 eV below r²SCAN+rVV10's, and its conduction-band bottom 0.28 eV above r²SCAN+rVV10's, whose gap is 1.34 eV with the supercell's settings. These values leave out spin–orbit coupling, which narrows the ground state's gap by 0.22 eV. Unless it is said below, a deep level stays put while those edges move, so its depth changes by that edge's shift.", "The level (+2/0) takes more than one electron at once, but there the charge +1 lies 0.01 eV higher, so near that a negative U isn't shown.", "At a charge of +2, it has 4 I at 2.85 to 2.87 Å. At a charge of 0, it has 2 Ag at 2.96 Å, 1 Hg at 2.97 Å and 3 I at 3.27 to 3.43 Å.", "At a charge of +2 the defect can capture an electron from the conduction-band bottom, which frees 1.05 eV. The atoms then rearrange, by 32.4 amu^½ Å in mass-weighted distance, and give 0.64 eV to phonons, so the emission peaks at 0.41 eV. Of that relaxation, 0.15 eV is the correction for the cell's size, mostly for the ions' polarisation beyond it. The motion and its forces are only those within the cell. An atom moves by 1.5 Å or more, so that distance is too long if a like site lies nearer. By the forces that set off that motion, the phonons' mean energy is 6 meV, and so the Huang–Rhys factor is 116. That makes the band 0.14 eV wide at half its height in the cold, and 0.43 eV at 300 K. The two states' parabolas cross 0.06 eV up, which is the classical barrier to capture without light. Any error in HSE06's gap passes into these energies. This capture is at the level (+2/+1), 0.98 eV above the valence-band top and 1.05 eV below the conduction-band bottom. That isn't among the levels above, since the state at a charge of +1 misses being stable by 0.01 eV where it comes nearest. In that state, with one unpaired electron and 34% of the atoms' spin on one Hg, it has 2 Ag at 2.89 Å, 3 I at 3.10 Å and 1 Hg at 3.39 Å. One pair of parabolas doesn't describe so long a move, so the phonons' energy, the Huang–Rhys factor and the barrier can't be trusted. By these energies so much of what the capture frees goes to phonons that it would hardly give light, so its peak and width are only for information. In our tests in GaN, this method's emission peaks were 0.15 to 0.9 eV too low.", "No run was made at a negative charge, since the search stops where PBEsol shows no level of the defect's own for more electrons, so such a state isn't ruled out.", "With the Fermi level less than 0.43 eV above the valence-band top its energy is below zero, so it would form until it had pushed the Fermi level back.", "Another form of this crystal is 4 meV per atom lower, so this one may be unstable to a distortion that this supercell can't hold."], "on_the_method": {"known_error": "This sort of defect wasn't checked systematically, but donors' levels deeper than 0.1 eV were 0.4 eV from measured ones on average, and anion vacancies' 0.6 eV; formation energies were 0.5 eV off for Schottky and Frenkel pairs, nearly all in halides, and a like calculation of neutral oxygen vacancies was 0.8 eV off."}}, "run_times": {"this_property": ["Our DFT code, r²SCAN single point, 2 runs (7 atoms): 8 s (36 k-points) and 16 s (150 k-points) on 4 vCPUs (AMD EPYC).", "Our DFT code, r²SCAN single point with band energies, 2 runs (7 atoms, 36 k-points): 8 s (bands at 3 k-points) and 19 s (bands at 46 k-points) on 4 vCPUs (AMD EPYC).", "Our DFT code, HSE06 single point with band energies (7 atoms, 54 k-points, bands at 2 k-points): 78 s on 16 vCPUs (Intel Xeon).", "Our DFT code, r²SCAN single point with band energies (7 atoms, 5×5×5 k-mesh, bands at 4 k-points): 14 s on 4 vCPUs (Intel Xeon).", "Our DFT code, r²SCAN DFPT Γ-point phonons, permittivity and Born charges with their ground state (7 atoms, 5×5×5 k-mesh, further k-points of its own for the field's response): 60 s on 16 vCPUs (Intel Xeon).", "pydefect, finite-size charge corrections, 9 runs: 2 to 3 s each on 4 vCPUs, summing to 19 s.", "Its runs, timed or not, include those on the perfect crystal, and any on an element, but not those behind its hull of competing phases."]}}